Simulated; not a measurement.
{"formula": "Ti3Rh2Pt", "space_group": "Cmmm", "property": "relaxed structure and formation energy", "method": {"name": "r²SCAN", "program": "dft", "known_error": "On alloys and other crystals with few anions or none in our tests, it missed measured formation enthalpies by 0.05 eV per atom and volumes by 1.5% on average. Its competing phases and elements may have used any of our builds. Put on one zero, their energies agreed within 0.13 meV per atom in nine of ten, but about one magnetic run in fifty ended in another state."}, "notes": ["A learned potential took the relaxation's first steps, and DFT finished it. No distortion of lower symmetry was looked for, except any that an order of spins or orbitals brings, so the crystal may be unstable against one.", "The values with spin–orbit coupling rest on a further run, with no atom moved and the spins started along c. All the others leave it out.", "The hull is built from a list of measured and predicted phases of these elements, in the same method. Most of those were relaxed by a learned potential and then loosely by DFT, which in a few left the potential's cell as it was.", "In our tests the cohesive energies of 22 transition metals missed by 0.4 eV per atom on average, and a compound carries its elements' errors in proportion.", "The states at the Fermi level are averaged over about 0.1 eV.", "A label such as Ti1 counts that element's sites, in the structure's order.", "The formation energy is relative to ω-Ti (lower in r²SCAN than its usual form), fcc Rh and fcc Pt.", "Our list of phases has no other structure of this formula, so none was compared."], "caution": "Some of these results are doubtful; see the notes after them.", "structure": {"cell": {"a": 4.081, "b": 12.215, "c": 3.601}, "sites": [["Ti", "2a", 0, 0, 0], ["Ti", "4i", 0, 0.3312, 0], ["Rh", "4j", 0, 0.166, 0.5], ["Pt", "2c", 0.5, 0, 0.5]], "relaxed_in": "r²SCAN", "before_relaxation": {"source": "a calculated one from the Alexandria database", "space_group": "Cmmm", "cell": {"a": 4.097, "b": 12.283, "c": 3.621}, "sites": [["Ti", "2a", 0, 0, 0], ["Ti", "4i", 0, 0.3324, 0], ["Rh", "4j", 0, 0.1661, 0.5], ["Pt", "2c", 0.5, 0, 0.5]]}}, "values": {"formation_energy_eV_per_atom": -0.85, "energy_above_hull_meV_per_atom": 28, "cohesive_energy_eV_per_atom": 5.95, "band_gap_eV": 0.0, "states_at_fermi_level_per_eV_per_atom": 0.86, "unenhanced_sommerfeld_coefficient_mJ_per_K2_per_mol_of_atoms": 2.03, "density_g_per_cm3": 10.07, "volume_Å3_per_atom": 14.96, "magnetic_order": "antiferromagnetic", "kind_of_order_is_decided_in_this_method": true, "net_moment_μB_per_formula_unit": 0.0, "formation_energy_with_spin_orbit_eV_per_atom": -0.848, "band_gap_with_spin_orbit_eV": 0.0, "states_at_fermi_level_with_spin_orbit_per_eV_per_atom": 0.85, "dimensions_of_bonding": 3, "is_polar": false, "nearest_neighbours_Å": {"Ti–Rh": 2.7, "Ti–Pt": 2.72}, "neighbours": {"Ti1": "4 Rh at 2.71 Å, 4 Pt at 2.72 Å and 4 Ti at 2.90 Å [cuboctahedron]", "Ti2": "6 Rh (2 at 2.70 and 4 at 2.72 Å), 2 Pt at 2.74 Å and 4 Ti (2 at 2.85 and 2 at 2.90 Å) [cuboctahedron]", "Rh": "8 Ti (2 at 2.70, 2 at 2.71 and 4 at 2.72 Å), 2 Pt at 2.88 Å and 2 Rh at 2.89 Å [cuboctahedron]", "Pt": "8 Ti (4 at 2.72 and 4 at 2.74 Å) and 4 Rh at 2.88 Å [cuboctahedron]"}, "shortest_distances_of_other_pairs_Å": {"Pt–Pt": 3.6}, "lowest_mixture_of_other_formulas": [{"formula": "TiRh", "space_group": "Cmcm", "share_of_atoms": 0.667, "formation_energy_eV_per_atom": -0.814, "structure_is_by_analogy": true}, {"formula": "TiPt", "space_group": "P2_1/m", "share_of_atoms": 0.333, "formation_energy_eV_per_atom": -1.005, "structure_is_by_analogy": true}], "energy_above_that_mixture_meV_per_atom": 28}, "notes_on_the_results": {"notes": ["DFT often gives a metal weak moments that the real one lacks, so this one's may not be real."]}, "run_times": {"relaxation_and_ground_state": ["The learned potential PET-MAD, first guess at the structure, which DFT may not use (6 atoms): 14 s on 4 vCPUs (AMD EPYC).", "r²SCAN single point, 12 runs: from 8 s (6 atoms, 336 k-points, light settings) to 32 s (6 atoms, 960 k-points, spin-polarised) on 4 vCPUs (AMD EPYC), summing to 4.3 min.", "r²SCAN single point, 3 runs (12 atoms, spin-polarised): from 13 s (168 k-points, light settings) to 18 s (480 k-points) on 16 vCPUs (AMD EPYC), summing to 47 s.", "r²SCAN relaxation (6 atoms, 378 k-points, spin-polarised, 5 steps): 13 s on 16 vCPUs (AMD EPYC).", "r²SCAN single point, 2 runs (12 atoms, spin-polarised, light settings): 63 s (192 k-points) and 75 s (168 k-points) on 4 vCPUs (AMD EPYC).", "r²SCAN single point, 2 runs (12 atoms, 192 k-points, spin-polarised, light settings): 41 to 45 s each on 16 vCPUs (AMD EPYC).", "r²SCAN single point with band energies (12 atoms, 480 k-points, bands at 204 k-points, spin-polarised): 34 s on 16 vCPUs (AMD EPYC).", "r²SCAN single point with density of states (12 atoms, 96 k-points, 768-point k-mesh for the density of states, spin-polarised): 19 s on 16 vCPUs (AMD EPYC).", "r²SCAN+SOC single point with density of states (12 atoms, 96 k-points, 768-point k-mesh for the density of states): 55 s on 16 vCPUs (AMD EPYC).", "Together these used 95 vCPU-minutes."]}}